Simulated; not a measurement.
{"formula": "EuCd2P2", "space_group": "P-3m1", "property": "vacancy", "of": {"defect": "P vacancy", "charge": 0}, "method": {"name": "r²SCAN supercell, relaxed in a fixed cell", "program": "dft", "known_error": "In 25 pure metals the vacancy's energy was 0.3 eV from the measured one on average and up to 1.1 eV off; no alloy or metallic compound was checked, and of magnetic compounds only two oxides, whose O vacancies were 0.3 and 0.9 eV too high."}, "notes": ["It is in a ferromagnetic supercell of 50 atoms that repeats every 10.3 Å.", "Without a U, a semilocal functional misjudges the 4f shell of Eu. So a vacancy that changes the number of 4f electrons may be 1 eV or more off, and in an oxide one that adds to them is probably too cheap.", "In the compound the chemical potential of P is at most its element's, and wherever it is lower, the vacancy costs less by as much.", "The remaining notes are on the crystal's structure and ground state.", "r²SCAN can make the volume of a compound of divalent Eu 5% too small.", "r²SCAN can choose the wrong magnetic order in a metal."], "caution": "The crystal's structure or ground state is in some doubt; see the notes after the results.", "values": {"formation_energy_with_its_atom_put_in_its_element_eV": 2.58, "the_same_with_no_atom_moved_eV": 2.9, "element_as": "black P (space group Cmce; measured enthalpies usually start from red P or else from white P, which lies higher)", "change_of_net_moment_muB": 0.8}, "structure": {"cell": {"a": 4.335, "c": 7.112}, "sites": [["Eu", "1a", 0, 0, 0], ["Cd", "2d", "1/3", "2/3", 0.3618], ["P", "2d", "1/3", "2/3", 0.7532]], "relaxed_in": "r²SCAN", "starting_structure": "a calculated one from the Materials Project"}, "ground_state": {"method": "r²SCAN", "program": "dft", "energy_above_hull_meV_per_atom": 0, "magnetic_order": "ferromagnetic", "kind_of_order_is_decided_in_this_method": false}, "notes_on_the_results": {"notes": ["Relaxing moves the nearest atoms: 4 Cd by 0.16 to 0.30 Å inwards; 3 Eu by 0.10 Å outwards.", "A learned potential (PET-OMat) gave DFT its first guess, and found no other low minimum by pushing the atoms around this vacancy.", "The remaining notes are on the crystal's structure and ground state.", "The magnetic order is undecided, since the lowest states are too close to rank with confidence.", "r²SCAN puts europium's filled 4f states too high, which often closes a gap, and then makes its magnetic order unreliable. In that functional the crystal's electrons nearly fill whole bands, so the real one may well be a semiconductor."]}, "run_times": {"this_property": ["The learned potential PET-OMat, relaxations of a supercell with a vacancy (49 atoms, 1 defect position): 44 s on 16 vCPUs (AMD EPYC).", "r²SCAN relaxation in a fixed cell, 2 runs (18 k-points, spin-polarised): 3.6 min (50 atoms, 4 steps) and 5.3 min (49 atoms, 5 steps) on 16 vCPUs (Intel Xeon).", "r²SCAN single point, 3 runs (spin-polarised): from 94 s (49 atoms, 18 k-points) to 22 min (49 atoms, 150 k-points) on 16 vCPUs (Intel Xeon), summing to 26 min.", "r²SCAN single point (5 atoms, 180 k-points, spin-polarised): 25 s on 4 vCPUs (Intel Xeon).", "Together these used 9.6 vCPU-hours.", "Its runs, timed or not, include those on the perfect crystal, but not any shared ones behind its element's energy."]}}